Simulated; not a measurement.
{"formula": "Ti4TaFe", "space_group": "C2/m", "property": "magnetic ordering temperature, exchange couplings and magnons", "method": {"name": "r²SCAN linear response, with a classical Monte Carlo", "program": "The DFT code and UppASD 6.0.2"}, "notes": ["The spins are turned slightly, with all the electrons free to relax, and the energy is mapped on E = −Σ J e·e over pairs of unit vectors, so a positive J favours parallel spins.", "The response is on a k-mesh of 972 points, with 72 empty bands and a smearing of 0.1 eV.", "The model leaves out anisotropy, which can hold a collinear order against a small gain.", "The Curie–Weiss temperature is much rougher than an ordering temperature, and can have the wrong sign where couplings compete.", "A coupling's neighbours are the number of such pairs that an atom of its first site has, on average.", "An element's sites are numbered as they come in the structure.", "The values leave out spin–orbit coupling.", "The remaining notes are on the crystal's structure and ground state.", "r²SCAN puts the magnetic metals Cr, Fe and Co too low in energy beside many of their compounds, so one that has been made can seem unstable, most of all where that element is among its competing phases.", "r²SCAN can give a metal moments that are too large, or that the real one lacks, and can choose the wrong order."], "caution": "Some of these results are doubtful; see the notes after them.", "values": {"curie_temperature_K": null, "mean_field_temperature_K": null, "curie_weiss_temperature_K": 40, "model_keeps_the_order": false, "magnon_bandwidth_meV": null, "mean_spins_with_what_they_induce_μB": {"Fe": 0.47}, "chief_couplings": [{"pair": "Fe–Fe", "distance_Å": 4.47, "neighbours": 2, "J_meV": 2.68}, {"pair": "Fe–Fe", "distance_Å": 5.18, "neighbours": 4, "J_meV": 0.51}, {"pair": "Fe–Fe", "distance_Å": 5.31, "neighbours": 4, "J_meV": 0.78}, {"pair": "Fe–Fe", "distance_Å": 5.44, "neighbours": 2, "J_meV": 0.37}, {"pair": "Fe–Fe", "distance_Å": 8.94, "neighbours": 2, "J_meV": 1.19}, {"pair": "Fe–Fe", "distance_Å": 9.21, "neighbours": 4, "J_meV": -0.37}]}, "structure": {"cell": {"a": 9.352, "b": 4.471, "c": 5.444, "beta": 123.75}, "sites": [["Ti", "4i", 0.2989, 0, 0.6573], ["Ti", "4i", 0.3504, 0, 0.1901], ["Ta", "2a", 0, 0, 0], ["Fe", "2c", 0, 0, 0.5]], "relaxed_in": "r²SCAN", "starting_structure": "a calculated one from the Alexandria database"}, "ground_state": {"method": "r²SCAN", "program": "dft", "energy_above_hull_meV_per_atom": 70, "magnetic_order": "ferrimagnetic", "kind_of_order_is_decided_in_this_method": false}, "notes_on_the_results": {"notes": ["In this calculation it is a metal. The moments on Ti1 (0.17 μB) and Ti2 (0.21 μB) count as induced, and not as spins.", "All of one atom's couplings add up to: Fe +10.4 meV. The model fades them out between 7 and 14 Å, and each sum is of the faded ones, though the chief couplings are given whole.", "Cooled in UppASD, the model ends in a spiral with a period of about 20 Å, 1.6 meV per spin below this order. That gain is 23.4% of the cooled state's energy. In that state the Fe–Fe pairs at 5.18 Å that are parallel in this order have a mean cosine of +0.31, and the Fe–Fe pairs at 9.21 Å that are parallel in this order have a mean cosine of −0.96.", "In a classical Monte Carlo (UppASD) the cooled state orders at 40 K, against 52 K in mean field. Since that state isn't the collinear order that was calculated, neither of its temperatures is given as a value. Couplings from small turns may not hold so far from the calculated order, so they suggest only that turning some spins would lower it. Moments this small change their size as they turn, which the model leaves out, so the temperatures may be wrong by a factor of two or more.", "The remaining notes are on the crystal's structure and ground state.", "The magnetic order is undecided, since the lowest states are too close to rank with confidence."]}, "run_times": {"this_property": ["r²SCAN single point (6 atoms, 144 k-points, spin-polarised, light settings): 12 s on 4 vCPUs (AMD EPYC).", "r²SCAN single point with exchange couplings (6 atoms, 972 k-points, spin-polarised): 12 min on 16 vCPUs (AMD EPYC).", "UppASD, classical Heisenberg Monte Carlo temperature scan with the model's ground state (1 spin and 58 couplings per cell, supercells of some thousands of spins): 60 s on 16 vCPUs (AMD EPYC).", "Together these used 3.4 vCPU-hours."]}}